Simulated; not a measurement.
{"material": "amorphous Si₇₆Ba₁₄Al₁₀ oxynitride with 16% N", "nominal_atomic_percent": {"Al": 3.74, "Ba": 5.23, "N": 10.02, "O": 52.61, "Si": 28.4}, "how_its_cells_were_made": "The learned potential PET-MAD-S 1.6 cooled 6 melts of about 101 atoms (starting temperature 3800 to 4500 K) at 83 to 99 K/ps, with its pressure corrected to DFT's, to 45% of their starting temperature, and then to 300 K in a few ps. VASP, in r²SCAN+rVV10 without spin, then relaxed each glass's atoms and volume at 0 K. Springs kept the hot anions from pairing. So fast a quench leaves more disorder than a real glass has, and the composition may really crystallise or unmix.", "cells": 6, "density": {"method": "The volume that VASP's r²SCAN+rVV10 gave after the learned potential's quench.", "known_error": "It was 4% from the measured density (root mean square) in 45 oxide glasses and dense films.", "g_per_cm3": 2.99}, "thermal_conductivity": {"method": "Calculated by the harmonic theory of Allen and Feldman, in r²SCAN+rVV10 without spin, by our plane-wave PAW DFT code. That relaxed each cell's atoms again at its volume, to 0.003 eV/Å, and found its force constants by perturbation theory, at 500 eV and Γ. They were interpolated to 4×4×4 wavevectors, with the long-ranged forces of the Born charges. A mode's diffusivity sums its couplings to the others by the heat flux, and we gave that sum's delta function a Gaussian's standard deviation of 1.4 to 1.5 meV, which is four spacings of the lower half of the modes. The modes have Bose–Einstein statistics, and the structure is frozen at every temperature. Anharmonicity, the long free paths of sound waves, any electrons' heat and a film's interfaces are left out.", "known_error": "It usually reads low, and it failed its check on films. For about 55 bulk oxide glasses at room temperature, it gave a median 0.8 of the measured value, and 0.65 to 1.1 for eight in ten. About a quarter of those were measured as diffusivities, which we multiplied by our own heat capacities. For 19 oxide and nitride films the median was 0.8 too, but that range was 0.5 to 1.6, and it predicted the changes between one laboratory's films no better than assuming none. In–Zn and In–Ga–Zn oxides read 0.45 to 0.75, and no oxide of Hf or Zr could be checked. Other temperatures are nearly unchecked, and the cold values can be much lower still, as Si₃N₄'s was at 100 K.", "numerical_tests": "In tests on three to fourteen oxide cells each, other k-points, a higher cutoff or HSE06 moved the value at 300 K by under 2%. Twice the atoms moved Al₂O₃'s by 2%, and SiO₂'s by −1 ± 8%. VASP's force constants, with our own sum, agreed within 3% in two cells.", "cautions": ["Some of these results are doubtful; see the notes after them."], "at_300_k_w_per_m_k": 0.794, "its_standard_error_over_the_cells": 0.03, "by_cell_at_300_k_w_per_m_k": {"1": 0.761, "2": 0.882, "3": 0.831, "4": 0.725, "5": 0.721, "6": 0.841}, "thermal_diffusivity_at_300_k_mm2_per_s": 0.448, "by_temperature_w_per_m_k": {"100 K": 0.376, "150 K": 0.535, "200 K": 0.648, "250 K": 0.731, "300 K": 0.794, "400 K": 0.879, "500 K": 0.932, "600 K": 0.967}, "notes_on_the_results": {"cautions": ["In cell 4, some interpolated modes away from Γ are imaginary, and are left out."]}}, "minimum_thermal_conductivity": {"method": "Cahill and Pohl's formula, for comparison, with the speeds of sound from Voigt's averages of VASP's r²SCAN+rVV10 elastic constants. For those a learned potential proposed how the ions follow a strain.", "known_error": "For about 75 oxides and nitrides, the value at 300 K was a median 1.0 times the measured one, and 0.7 to 1.6 for eight in ten. Such cells' Young's moduli average about a fifth under the measured ones, so the speeds are probably a tenth low.", "longitudinal_and_transverse_speeds_km_per_s": [5.43, 3.15], "at_300_k_w_per_m_k": 0.98, "at_high_temperature_w_per_m_k": 1.1}, "thermodynamics": {"method": "Our harmonic sums over the same r²SCAN+rVV10 modes of our DFT code, at constant volume.", "known_error": "They weren't checked against measurements. They leave out anharmonicity, expansion, the glass transition and the configurational entropy.", "heat_capacity_j_per_g_k": {"100 K": 0.223, "150 K": 0.34, "200 K": 0.44, "250 K": 0.523, "300 K": 0.594, "400 K": 0.699, "500 K": 0.77, "600 K": 0.818}, "vibrational_entropy_at_300_k_j_per_k_and_mole_of_atoms": 15.4, "zero_point_energy_mev_per_atom": 98.2}, "vibrations": {"method": "Our sums over the same harmonic r²SCAN+rVV10 modes and Allen–Feldman diffusivities of our DFT code, with the cells pooled. A participation ratio is 1 where all atoms share a mode's energy equally.", "known_error": "They weren't checked against measurements. In four cells of various glasses, VASP's wavenumbers agreed within about 5 cm⁻¹ (root mean square). So small a cell describes the lowest band poorly, and overstates a localised mode's participation ratio.", "columns": ["per cent of the modes", "their mean diffusivity in mm²/s", "per cent of the conductivity at 300 K", "their mean participation ratio at Γ", "per cent of the infrared intensity at Γ, by the Born charges of every cell"], "by_wavenumber_per_cm": {"0 to 100": [8.0, 0.595, 17.1, 0.14, 0.7], "100 to 200": [11.8, 0.597, 24.4, 0.44, 1.0], "200 to 300": [11.9, 0.542, 20.9, 0.46, 1.3], "300 to 400": [12.6, 0.461, 16.7, 0.48, 4.5], "400 to 500": [11.3, 0.33, 9.4, 0.45, 8.9], "500 to 600": [6.1, 0.272, 3.5, 0.36, 4.1], "600 to 700": [6.1, 0.285, 3.0, 0.32, 4.6], "700 to 800": [7.1, 0.218, 2.1, 0.29, 7.5], "800 to 900": [5.7, 0.127, 0.8, 0.17, 11.7], "900 to 1000": [5.6, 0.135, 0.6, 0.13, 21.5], "1000 to 1100": [7.5, 0.204, 0.9, 0.18, 21.7], "1100 to 1200": [5.2, 0.223, 0.5, 0.14, 9.7], "1200 to 1300": [1.1, 0.15, 0.1, 0.05, 2.5], "1300 to 1400": [0.1, 0.046, 0.0, 0.02, 0.2]}}, "dielectric_response": {"method": "Perturbation theory in r²SCAN+rVV10 by our DFT code, on a shifted 2×2×2 mesh, with the ions' part from the harmonic modes at Γ. One soft mode can dominate that part in a cell, so these are medians over every cell.", "known_error": "These weren't themselves checked against measurements. In 356 oxide cells both constants were a median 2% above those of a method in VASP, whose static constant erred by about 25% against measured oxides. That one was 1.6 to 1.8 times too high for five of nine films with much La or Zr, and only 0.4 to 0.6 of the four highest measured constants, those of Nb₂O₅, SrTa₂O₆, LaLuO₃ and a bismuth borate.", "electronic_dielectric_constant": 2.6, "static_dielectric_constant": 6.84, "mean_born_charges_e": {"Al": 2.7, "Ba": 2.61, "N": -2.04, "O": -1.75, "Si": 3.12}}, "run_times": ["r²SCAN+rVV10 relaxation, perturbation theory with a field and Allen–Feldman sums in our DFT code, 6 runs (99 to 104 atoms): 337 to 546 s each on 16 vCPUs (AMD EPYC)."]}